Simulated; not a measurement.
{"formula": "ScAl2CON", "space_group": "R-3m", "property": "electronic permittivity and Born charges", "method": {"name": "HSE06 perturbation theory, with the ions held, on the structure from r²SCAN", "program": "dft", "known_error": "In our tests of HSE06 on 19 crystals without moments, the electronic permittivity was typically 2% from the measured one, and at worst 35% too low."}, "notes": ["Those differ slightly, which adds to the error of any difference between the runs, and can by itself fail a check.", "The indices and the reflectance, at normal incidence, hold well below the gap and above the vibrations, and the polarisability is by Clausius and Mossotti's relation. A single permittivity is a mean over directions, and the single index and the reflectance follow from the mean electronic permittivity. The principal indices are listed lowest first, and the birefringence is their spread.", "Tensors have x along a and y in the plane of a and b, and a Born tensor is that of the atom at its site's listed position, with a row for each direction of the field. An element's sites are numbered in the structure's order.", "The structure's stability wasn't tested in HSE06."], "caution": "Some of these results are doubtful; see the notes after them.", "values": {"electronic_permittivity": 6.1, "refractive_index": 2.47, "principal_refractive_indices": [2.341, 2.531, 2.531], "birefringence": 0.19, "reflectance_below_the_gap": 0.179, "electronic_polarisability_Å3_per_formula_unit": 10.0, "electronic_permittivity_tensor": [[6.4, 0, 0], [0, 6.4, 0], [0, 0, 5.48]], "born_charges_e": [{"site": "Sc1", "mean": 4.28, "tensor": [[4.04, 0, 0], [0, 4.04, 0], [0, 0, 4.77]]}, {"site": "Sc2", "mean": 3.25, "tensor": [[3.9, 0, 0], [0, 3.9, 0], [0, 0, 1.93]]}, {"site": "Al1", "mean": 2.17, "tensor": [[2.34, 0, 0], [0, 2.34, 0], [0, 0, 1.83]]}, {"site": "Al2", "mean": 2.99, "tensor": [[2.58, 0, 0], [0, 2.58, 0], [0, 0, 3.81]]}, {"site": "C", "mean": -3.4, "tensor": [[-3.98, 0, 0], [0, -3.98, 0], [0, 0, -2.23]]}, {"site": "O", "mean": -2.8, "tensor": [[-2.36, 0, 0], [0, -2.36, 0], [0, 0, -3.66]]}, {"site": "N", "mean": -2.73, "tensor": [[-2.54, 0, 0], [0, -2.54, 0], [0, 0, -3.1]]}]}, "structure": {"cell": {"a": 3.226, "c": 44.404}, "sites": [["Sc", "3a", 0, 0, 0], ["Sc", "3b", 0, 0, 0.5], ["Al", "6c", 0, 0, 0.1172], ["Al", "6c", 0, 0, 0.2686], ["C", "6c", 0, 0, 0.1996], ["O", "6c", 0, 0, 0.3104], ["N", "6c", 0, 0, 0.0734]], "relaxed_in": "r²SCAN", "starting_structure": "a calculated one from the Materials Cloud three-dimensional crystals database, as copied in the data set Massive Atomic Diversity"}, "ground_state": {"method": "r²SCAN", "program": "dft", "energy_above_hull_meV_per_atom": 24, "magnetic_order": "none"}, "notes_on_the_results": {"notes": ["The field's k-mesh was a little too coarse. So HSE06's response is corrected by two thirds of the change that r²SCAN shows from that mesh to a converged one, since HSE06's electronic permittivity changed by about that share in our tests. Uncorrected, the mean electronic permittivity is 5.95.", "Where the gap without exact exchange is narrow or closed, as it is here, HSE06's electronic permittivity can be far off.", "The remaining notes are on the crystal's structure and ground state.", "In r²SCAN, a gap as narrow as this crystal's is often half the real one, or less."]}, "run_times": {"this_property": ["HSE06 single point (12 atoms, 64 k-points): 9 s on 16 vCPUs (AMD EPYC).", "HSE06 DFPT permittivity and Born charges with their ground state (12 atoms, 64 k-points): 7.6 min on 16 vCPUs (AMD EPYC).", "r²SCAN DFPT permittivity and Born charges with their ground state (12 atoms, 64 k-points): 46 s on 4 vCPUs (AMD EPYC).", "r²SCAN DFPT permittivity and Born charges with their ground state (12 atoms, 200 k-points, 675-point k-mesh for the density and further k-points of its own for the field's response): 39 s on 16 vCPUs (AMD EPYC).", "Together these used 2.3 vCPU-hours."]}}